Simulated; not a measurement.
{"formula": "SiC", "space_group": "R3m", "property": "effective masses", "method": {"name": "r²SCAN without spin–orbit coupling or phonons, as the bare bands' conductivity masses, averaged over each edge's carriers at 300 K", "program": "Our DFT code and BoltzTraP2 26.3.1", "known_error": "In our tests against HSE06 with spin–orbit coupling, r²SCAN's mean masses were 8% off for the electrons of 12 semiconductors and 13% off for the holes of nine, which were mostly too light."}, "notes": ["A carrier's mass is the harmonic mean over directions.", "The distance to the next band is the least at one k-point, among the states within 0.1 eV of the edge.", "Coordinates of k are in the reciprocal axes of the conventional cell.", "The remaining notes are on the crystal's structure and ground state.", "The gap in r²SCAN is typically 20 to 30% too narrow, by our tests."], "caution": "The crystal's structure or ground state is in some doubt; see the notes after the results.", "structure": {"cell": {"a": 3.078, "c": 37.774}, "sites": [["Si", "3a", 0, 0, 0], ["Si", "3a", 0, 0, 0.1334], ["Si", "3a", 0, 0, 0.2668], ["Si", "3a", 0, 0, 0.5334], ["Si", "3a", 0, 0, 0.7334], ["C", "3a", 0, 0, 0.05], ["C", "3a", 0, 0, 0.1834], ["C", "3a", 0, 0, 0.3167], ["C", "3a", 0, 0, 0.5835], ["C", "3a", 0, 0, 0.7835]], "relaxed_in": "r²SCAN", "starting_structure": "a calculated one from the Materials Project"}, "values": {"electron_mass_mₑ": 0.36, "electron_masses_by_direction_mₑ": {"in the ab plane": 0.33, "along c": 0.47}, "electron_density_of_states_mass_mₑ": 0.82, "effective_density_of_conduction_states_at_300_K_per_cm3": 1.9e+19, "conduction_bottom_at": "zone-boundary point k = (0, 0.5, 1)", "distance_to_the_next_conduction_band_eV": 0.47, "hole_mass_mₑ": 1.2, "hole_masses_by_direction_mₑ": {"in the ab plane": 1.1, "along c": 1.4}, "hole_density_of_states_mass_mₑ": 2.3, "effective_density_of_valence_states_at_300_K_per_cm3": 8.8e+19, "valence_top_at": "Γ", "distance_to_the_next_valence_band_eV": 0.0}, "measured": ["Measured: electron mass 1 m_e (15R).", "Measured: electron mass 0.25 m_e (15R, in the basal plane, 298 K).", "Measured: electron mass 0.53 m_e (15R, along c, Faraday rotation).", "Measured on SiC (4H, P63mc): hole mass 1 m_e (density-of-states).", "Measured on SiC (4H, P63mc): hole mass 0.66 m_e (in the basal plane, uppermost valence band, optically detected cyclotron resonance).", "Measured on SiC (4H, P63mc): hole mass 1.75 m_e (along c, 298 K).", "Measured on SiC (6H, P63mc): hole mass 1 m_e (single overall value).", "Measured on SiC (4H, P63mc): hole mass 0.66 m_e (in the basal plane, 298 K).", "Measured on SiC (phase not stated): hole mass 1 m_e.", "Measured on SiC (6H, P63mc): hole mass 0.66 m_e (in the basal plane).", "Measured on SiC (4H, P63mc): hole mass 1.75 m_e (along c)."], "ground_state": {"method": "r²SCAN", "program": "our DFT code", "energy_above_hull_meV_per_atom": 0, "magnetic_order": "none"}, "notes_on_the_results": {"notes": ["Two bands meet at the valence top.", "The remaining notes are on the crystal's structure and ground state.", "Another structure of this formula is level with the crystal within the error of its estimate. The estimate rests on a stored DFT result in VASP's r²SCAN, shifted by a fit to the scale of our DFT code's r²SCAN. Only the shift depends on a structure that a learned potential relaxed."]}, "run_times": {"this_property": ["Our DFT code, r²SCAN single point with band energies, 3 runs (10 atoms, 121 k-points): from 7 s (bands at 72 k-points) to 13 s (bands at 165 k-points) on 4 vCPUs (AMD EPYC), summing to 33 s.", "Our DFT code, r²SCAN single point with band energies, 3 runs (10 atoms, 121 k-points): from 4 s (bands at 250 k-points) to 6 s (bands at 320 k-points) on 16 vCPUs (AMD EPYC), summing to 16 s.", "BoltzTraP2, band interpolation and Boltzmann transport (10 atoms, 6 bands, 647 irreducible k-points): 42 s on 4 vCPUs (AMD EPYC).", "Together these used 9.3 vCPU-minutes."]}}